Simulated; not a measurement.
{"formula": "Zr3Ir2PdZn3", "space_group": "P-62m", "property": "plasma frequency and Fermi velocity", "method": {"name": "r²SCAN", "program": "The DFT code and BoltzTraP2 26.3.1", "known_error": "In our tests on 28 metals, its plasma frequencies missed the measured ones by 13% in the median and were mostly too high, most of all in the magnets Fe and FeSn, at 1.7 and 2.6 times the measured."}, "notes": ["BoltzTraP2 interpolated the bands from 294 irreducible k-points. The sums over the Fermi surface are at 300 K, without spin–orbit coupling. The plasma frequency is Drude's, unscreened. All electrons are taken to have one mean free path λ, which isn't calculated. Correlations that make electrons heavier are left out."], "structure": {"cell": {"a": 7.204, "c": 3.417}, "sites": [["Zr", "3f", 0.4074, 0, 0], ["Ir", "2d", "1/3", "2/3", 0.5], ["Pd", "1a", 0, 0, 0], ["Zn", "3g", 0.7352, 0, 0.5]], "relaxed_in": "r²SCAN", "starting_structure": "a calculated one from the Open Quantum Materials Database"}, "values": {"plasma_frequency_eV": 3.92, "rms_fermi_velocity_1e5_m_per_s": 3.99, "resistivity_times_mean_free_path_1e-16_ohm_m2": 13.7, "lowest_plasma_frequency_eV": 3.22, "highest_plasma_frequency_eV": 5.04, "resistivity_times_mean_free_path_along_best_axis_1e-16_ohm_m2": 8.65, "resistivity_times_mean_free_path_along_worst_axis_1e-16_ohm_m2": 19.2}, "ground_state": {"method": "r²SCAN", "program": "dft", "energy_above_hull_meV_per_atom": 11, "magnetic_order": "none"}, "notes_on_the_results": {"notes": ["The plasma frequency is 3.22 eV in the ab plane and 5.04 along c, with a root mean square of 3.92. On their own k-mesh, these sums have 0.63 states per eV and atom at the Fermi level.", "The resistivity times λ is 19.2 × 10⁻¹⁶ Ω m² in the ab plane and 8.65 along c, with a harmonic mean of 13.7."]}, "run_times": {"this_property": ["r²SCAN single point with band energies, 2 runs (9 atoms, 432 k-points): 27 s (bands at 64 k-points) and 36 s (bands at 120 k-points) on 4 vCPUs (AMD EPYC).", "r²SCAN single point with band energies, 3 runs (9 atoms, 432 k-points): from 17 s to 18 s (both of those: bands at 320 k-points) on 16 vCPUs, summing to 52 s.", "BoltzTraP2, band interpolation and Boltzmann transport, 3 runs (9 atoms, 7 bands): from 5 s (64 irreducible k-points) to 6 s (294 irreducible k-points) on 4 vCPUs (AMD EPYC), summing to 16 s.", "Together these used 19 vCPU-minutes."]}}